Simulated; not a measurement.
{"formula": "NbPd4Au2", "space_group": "P1", "property": "plasma frequency and Fermi velocity", "method": {"name": "r²SCAN", "program": "The DFT code and BoltzTraP2 26.3.1", "known_error": "In our tests on 28 metals, its plasma frequencies missed the measured ones by 13% in the median and were mostly too high, most of all in the magnets Fe and FeSn, at 1.7 and 2.6 times the measured."}, "notes": ["BoltzTraP2 interpolated the bands from 4034 irreducible k-points. The sums over the Fermi surface are at 300 K, without spin–orbit coupling. The plasma frequency is Drude's, unscreened. All electrons are taken to have one mean free path λ, which isn't calculated. Correlations that make electrons heavier are left out."], "values": {"plasma_frequency_eV": 2.69, "rms_fermi_velocity_1e5_m_per_s": 2.96, "resistivity_times_mean_free_path_1e-16_ohm_m2": 23.0, "lowest_plasma_frequency_eV": 2.0, "highest_plasma_frequency_eV": 3.49, "resistivity_times_mean_free_path_along_best_axis_1e-16_ohm_m2": 15.7, "resistivity_times_mean_free_path_along_worst_axis_1e-16_ohm_m2": 34.9}, "structure": {"cell": {"a": 5.613, "b": 6.328, "c": 7.453, "alpha": 114.99, "beta": 100.21, "gamma": 102.97}, "sites": [["Nb", "1a", 0, 0, 0], ["Nb", "1a", 0.3698, 0.8658, 0.5733], ["Pd", "1a", 0.0877, 0.5953, 0.7115], ["Pd", "1a", 0.1544, 0.1447, 0.4242], ["Pd", "1a", 0.5102, 0.0078, 0.9925], ["Pd", "1a", 0.589, 0.6002, 0.7126], ["Pd", "1a", 0.662, 0.1561, 0.4416], ["Pd", "1a", 0.7365, 0.7352, 0.1349], ["Pd", "1a", 0.8772, 0.8763, 0.5779], ["Pd", "1a", 0.9541, 0.4451, 0.2865], ["Au", "1a", 0.2428, 0.739, 0.1479], ["Au", "1a", 0.3006, 0.3, 0.854], ["Au", "1a", 0.4517, 0.4359, 0.2902], ["Au", "1a", 0.8007, 0.2983, 0.8616]], "relaxed_in": "r²SCAN", "starting_structure": "a calculated one from the Alexandria database"}, "ground_state": {"method": "r²SCAN", "program": "dft", "energy_above_hull_meV_per_atom": 50, "magnetic_order": "none"}, "notes_on_the_results": {"notes": ["The plasma frequency is 3.49 eV at 4° from a, 2.35 at 15° from the normal to the ac plane and 2.00 at 13° from [01−1], with a root mean square of 2.69. On their own k-mesh, these sums have 0.50 states per eV and atom at the Fermi level.", "The resistivity times λ is 15.7 × 10⁻¹⁶ Ω m² at 8° from a, 26.1 at 15° from the normal to the ac plane and 34.9 at 14° from [01−1], with a harmonic mean of 23.0."]}, "run_times": {"this_property": ["r²SCAN single point with band energies, 13 runs (14 atoms, 245 k-points): from 95 s (bands at 320 k-points) to 3.2 min (bands at 672 k-points) on 16 vCPUs (Intel Xeon), summing to 30 min.", "BoltzTraP2, band interpolation and Boltzmann transport, 3 runs (14 atoms, 7 bands): from 4 s (190 irreducible k-points) to 14 s (1,403 irreducible k-points) on 4 vCPUs (AMD EPYC), summing to 22 s.", "BoltzTraP2, band interpolation and Boltzmann transport (14 atoms, 7 bands, 4,034 irreducible k-points): 39 s on 32 vCPUs (AMD EPYC).", "Together these used 8.3 vCPU-hours."]}}